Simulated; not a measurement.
{"formula": "Sc3SnO", "space_group": "Pm-3m", "property": "phonon spectrum", "method": {"name": "harmonic phonons by finite displacements in r²SCAN", "program": "Our DFT code for the forces and phonopy 4.13 for the interpolation, with our own scripts for the force constants and sums", "known_error": "In our tests of r²SCAN, 11 of 136 crystals with a measured structure had an imaginary mode, and in 7 crystals whose lowest mode was at 20i to 73i cm⁻¹, VASP's lay within 9 cm⁻¹ of it."}, "notes": ["The force constants are from frozen waves at 6 distinct wavevectors, on a superlattice that is at least 15 Å across.", "The electrons are smeared by 0.15 eV, which weakens any anomaly that comes from the Fermi surface.", "The zone's boundary is listed only where a wave doubles the cell.", "In a metal an imaginary mode can depend on the functional: in our test on a compound without moments, one of about 70i cm⁻¹ in r²SCAN was a real 75 in PBEsol.", "The k-points can move a metal's low modes far: in our tests a denser mesh raised one by half in one metal, and made a large imaginary one real in another.", "The dispersion's lines are in the reciprocal axes of the conventional cell, and run from Γ up to the wave that doubles the primitive cell. A point with * is interpolated, which is least sure for the lowest branches, and can make a real mode imaginary.", "A negative frequency is an imaginary one.", "The values leave out spin–orbit coupling."], "caution": "Some of these results are doubtful; see the notes after them.", "values": {"has_imaginary_modes": true, "most_imaginary_frequency_cm-1": -95, "most_imaginary_at": "M", "highest_frequency_cm-1": 435, "optical_frequencies_at_gamma_cm-1": [147, 147, 147, 196, 196, 196, 227, 227, 227, 435, 435, 435], "frequencies_at_zone_boundary_cm-1": {"M": [-95, 98, 98, 115, 141, 141, 153, 153, 161, 211, 224, 291, 342, 342, 417], "R": [104, 104, 104, 107, 107, 107, 201, 201, 201, 221, 221, 329, 347, 347, 347], "X": [106, 106, 132, 133, 133, 133, 153, 167, 167, 174, 174, 248, 334, 423, 423]}, "dispersion_cm-1": {"(ζ, 0, 0)": {"ζ = 0": [0, 0, 0, 147, 147, 147, 196, 196, 196, 227, 227, 227, 435, 435, 435], "ζ = 1/8*": [32, 32, 41, 148, 148, 148, 193, 193, 204, 216, 221, 221, 425, 434, 434], "ζ = 1/4*": [61, 61, 84, 148, 148, 150, 182, 182, 187, 206, 206, 219, 395, 429, 429], "ζ = 3/8*": [88, 88, 120, 144, 144, 151, 151, 168, 168, 186, 186, 235, 357, 425, 425], "ζ = 1/2": [106, 106, 132, 133, 133, 133, 153, 167, 167, 174, 174, 248, 334, 423, 423]}, "(ζ, ζ, 0)": {"ζ = 0": [0, 0, 0, 147, 147, 147, 196, 196, 196, 227, 227, 227, 435, 435, 435], "ζ = 1/8*": [22, 45, 70, 146, 148, 149, 190, 196, 202, 212, 213, 216, 422, 424, 432], "ζ = 1/4": [49, 81, 120, 133, 144, 144, 176, 178, 188, 189, 196, 223, 391, 395, 424], "ζ = 3/8*": [-53, 101, 106, 109, 141, 146, 156, 162, 171, 195, 210, 263, 359, 361, 419], "ζ = 1/2": [-95, 98, 98, 115, 141, 141, 153, 153, 161, 211, 224, 291, 342, 342, 417]}, "(ζ, ζ, ζ)": {"ζ = 0": [0, 0, 0, 147, 147, 147, 196, 196, 196, 227, 227, 227, 435, 435, 435], "ζ = 1/8*": [39, 39, 88, 145, 148, 148, 192, 192, 204, 208, 209, 209, 421, 422, 422], "ζ = 1/4*": [77, 77, 115, 115, 124, 159, 160, 174, 174, 196, 196, 246, 391, 391, 394], "ζ = 3/8*": [85, 85, 103, 103, 110, 117, 186, 194, 194, 199, 199, 304, 362, 362, 367], "ζ = 1/2": [104, 104, 104, 107, 107, 107, 201, 201, 201, 221, 221, 329, 347, 347, 347]}}, "density_of_states": {"bin_width_cm-1": 25, "percent_of_modes": [0, 2, 4, 5, 16, 12, 12, 17, 6, 2, 2, 1, 1, 3, 4, 4, 8, 1], "percent_imaginary": 1.1}, "mean_frequency_cm-1": null, "zero_point_energy_meV_per_atom": null, "vibrational_entropy_J_per_K_mol_atoms": null, "isochoric_heat_capacity_J_per_K_mol_atoms": null}, "structure": {"cell": {"a": 4.432}, "sites": [["Sc", "3c", 0, 0.5, 0.5], ["Sn", "1a", 0, 0, 0], ["O", "1b", 0.5, 0.5, 0.5]], "relaxed_in": "r²SCAN", "starting_structure": "a calculated one from the Alexandria database"}, "ground_state": {"method": "r²SCAN", "program": "our DFT code", "energy_above_hull_meV_per_atom": 79, "magnetic_order": "none"}, "notes_on_the_results": {"notes": ["The imaginary modes weren't calculated again with more k-points, although too few can make one where the bands are steep.", "There are imaginary modes at 1 of the 6 wavevectors that were calculated. The lowest calculated mode is 95i cm⁻¹ at M. It has 100% of its kinetic energy on Sc. Sc moves furthest. So the crystal, as calculated, would distort at 0 K, unless zero-point motion prevents it. Heat can make such a structure stable, which harmonic phonons can't show.", "The sums over the modes don't count as values, since they need every mode to be real. With every imaginary mode, which is 1.1% of all, taken as a real one of the same size, the sums over the zone give a mean frequency of 199 cm⁻¹, a zero-point energy of 37.0 meV per atom, and at 298 K an entropy of 30.8 and a heat capacity of 22.7 J/(K·mol of atoms)."]}, "run_times": {"this_property": ["Our DFT code, r²SCAN single point (5 atoms, 1,024 k-points): 16 s on 4 vCPUs (Intel Xeon).", "Our DFT code, r²SCAN single point, 15 runs: from 17 s (10 atoms, 512 k-points) to 1.7 min (20 atoms, 256 k-points) on 16 vCPUs, summing to 12 min.", "phonopy, phonon spectrum and thermal properties from given force constants (5 atoms): 2 s on 4 vCPUs (Intel Xeon).", "phonopy, phonon density of states from given force constants (5 atoms): 2 s on 4 vCPUs (Intel Xeon).", "phonopy, phonon dispersion from given force constants (5 atoms): 1 s on 4 vCPUs (Intel Xeon).", "Together these used 3.3 vCPU-hours."]}}